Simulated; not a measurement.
{"material": "amorphous SiO₂/largely crystalline HfO₂ with an oxide layer of 75% Sr and 25% Eu", "family": "dipole layers between amorphous silica and largely crystalline hafnia", "design": {"dopant": "Eu", "codopant": "Sr", "share": 75}, "added_cations_1e14_per_cm2": {"Eu": 1.81, "Sr": 5.44}, "method": "Learned potentials made this structure. NEP89 quenched the two films, and PET-MAD relaxed them, and then, with every mass set to 25 u, melted the middle of the stack at 5000 K, held it at 3200 K for 4.5 ps, cooled it to 1400 K in 9 ps and then to 100 K, and relaxed it. r²SCAN in VASP at 420 eV (PAW, Γ point, dipole correction) then relaxed it for up to 12 steps, towards 0.12 eV/Å. Atoms tagged 0 stayed where the potentials put them, and those tagged 2 moved as one body. A threshold shift is the vacuum step of a blank, which is the same stack with a layer of HfO₂, less this stack's. The learned potential is poor for open 4f shells, so it melted Y in place of Eu, and only the DFT relaxation tells the two apart. There Eu is trivalent, with its 4f electrons held in the core, so their levels are left out of the gap. Our DFT code has no PAW file of Eu, Gd or Yb with 4f in the core, so VASP calculated these cells. The undoped ones are our DFT code's.", "check_against_measurements": "This method missed its check: for six elements, differences between mean shifts were 0.32 V off, where 0.25 was allowed and predicting no change gives 0.44. That supports a large change's direction, and not its size. The other quantities are unchecked. No measured shift was compared for Eu. Measured with Sr alone, in other stacks: the most negative of five caps of unknown dose (Kirsch et al., Applied Physics Letters, 2008), whose shifts were 0.25 to 0.6 V in size (Sivasubramani et al., VLSI Symposium 2007).", "limits": "There is no silicon channel, gate metal or fixed charge, and the layer was put at the interface by hand. The potentials have no explicit long-range electrostatics. PET-MAD's energies favour large dipoles more than r²SCAN's do, so it probably exaggerates differences between layers. The slab's free faces can set its gap. The melt's height is fixed by an assumed volume for each oxide, which the added thickness mostly repeats.", "note": "This is one small glass. Its step scatters from glass to glass by 0.6 to 1.2 V, depending on the layer, so only the mean of many is a prediction. A state's shares are of its weight inside VASP's PAW spheres, and another division would give other shares.", "zero_of_the_shifts": "The blank only adds HfO₂ to HfO₂, which should shift nothing, yet its vacuum step lies 0.26 ± 0.05 V from that of the stack with no layer, for an unknown cause. So the zero of these shifts is unsure by about that much, and those from the blank were mostly more negative than the measured ones.", "threshold_shift_of_all_cells_V": {"mean": -1.008, "standard_error": 0.083, "cells": 128, "mean_from_the_stack_with_no_layer": -0.743}, "r2SCAN": {"vacuum_step_hafnia_less_silica_eV": -1.865, "slab_gap_eV": 3.279, "highest_filled_state_shares": {"O": 0.75, "Si": 0.0, "Hf": 0.01, "Sr": 0.04, "Eu": 0.2}, "lowest_empty_state_shares": {"O": 0.16, "Si": 0.0, "Hf": 0.83, "Sr": 0.0, "Eu": 0.0}, "threshold_shift_V": -0.062, "largest_force_left_eV_per_angstrom": 0.076, "dopants": {"Eu": {"effective_coordination_number": 5.43, "oxygen_bond_angstrom": 2.327, "share_of_its_oxygens_on_Si": 0.54, "share_of_its_oxygens_on_Hf": 0.62}, "Sr": {"effective_coordination_number": 5.4, "oxygen_bond_angstrom": 2.519, "share_of_its_oxygens_on_Si": 0.45, "share_of_its_oxygens_on_Hf": 0.62}}, "Si_O_Si_bridges": 39, "oxygens_on_one_Si": 18, "O_O_bonds": 0}, "structure_from_the_learned_potentials": {"cell_angstrom": [10.5, 10.5, 29.0], "elements": "O O O O Si O O Si Si Si O O Si O O O O Si Si O O O O O Si Si O Si O O O O O Si Si Si O Si Si Si Si O O O O O O Si O O O O O O O O O O Si Si Si O O Si O O Si O O O Si O O O O O Hf O O Hf O O O O Hf O O O O O O O Hf O Hf O Hf O O Hf O O Hf Hf Hf Hf O Hf Hf O O Hf O O Hf O O O O O O Hf Hf O Hf O O O O O Hf Hf Hf O O Hf O Hf O O Hf O O O O Sr Sr Eu Sr O O Sr O O Sr O Eu O Sr O O", "tags": "10110100000110001001000101100101011111111000110110010101111011101001000121111222212212211111221112221112111221121212212121112112121222221221122211111111111111111", "positions_angstrom": [[3.925, 6.094, 12.368], [8.428, 9.501, 7.43], [1.413, 2.416, 9.47], [5.304, 2.265, 12.355], [6.46, 1.243, 5.953], [9.789, 8.14, 14.06], [7.334, 5.438, 5.67], [0.918, 10.482, 6.468], [5.293, 10.36, 8.198], [8.407, 6.592, 6.129], [3.147, 2.494, 6.036], [2.386, 6.859, 10.277], [5.98, 8.942, 10.604], [2.041, 4.934, 6.007], [6.105, 4.55, 7.92], [6.341, 0.931, 7.546], [5.364, 10.276, 9.817], [0.314, 2.493, 8.28], [7.405, 8.448, 8.125], [1.652, 9.78, 10.198], [0.814, 1.424, 7.19], [8.409, 8.034, 5.298], [5.873, 8.886, 7.737], [4.557, 5.322, 9.984], [0.693, 5.272, 6.874], [6.203, 6.019, 15.909], [6.653, 5.379, 17.361], [3.574, 0.929, 6.082], [9.287, 2.164, 8.673], [5.612, 3.026, 9.915], [3.861, 0.274, 7.557], [2.874, 9.17, 12.533], [2.281, 0.068, 5.569], [0.404, 9.479, 9.234], [10.46, 9.654, 14.13], [3.894, 6.539, 10.826], [7.658, 1.702, 10.815], [0.888, 6.584, 9.7], [9.133, 1.478, 10.177], [10.005, 7.768, 18.185], [1.765, 10.017, 11.809], [7.872, 6.982, 7.621], [10.147, 10.115, 5.519], [5.003, 0.852, 5.283], [6.565, 9.214, 12.04], [10.498, 5.808, 10.777], [0.218, 3.897, 7.539], [6.433, 2.721, 11.326], [2.127, 1.115, 11.83], [9.927, 5.966, 6.103], [1.153, 6.205, 8.102], [4.838, 7.819, 10.496], [7.592, 0.254, 5.293], [0.244, 9.864, 12.507], [3.555, 4.084, 8.047], [8.484, 5.679, 13.684], [1.362, 9.73, 14.93], [7.178, 3.945, 12.211], [1.336, 2.339, 11.1], [6.264, 4.364, 6.288], [7.53, 4.353, 13.788], [9.67, 10.448, 9.805], [10.436, 7.975, 9.606], [4.898, 4.13, 8.961], [10.187, 2.149, 11.274], [6.743, 2.852, 5.839], [3.355, 4.049, 6.421], [1.965, 3.606, 11.824], [0.94, 9.397, 7.671], [4.732, 4.597, 5.733], [8.635, 9.6, 5.82], [7.351, 8.441, 9.745], [4.525, 9.512, 21.901], [8.152, 7.753, 20.051], [7.146, 7.336, 15.7], [7.745, 2.473, 17.827], [4.554, 5.212, 18.031], [7.294, 0.766, 23.661], [1.996, 9.51, 21.695], [0.754, 2.512, 23.283], [7.294, 7.768, 23.673], [10.271, 5.299, 15.569], [7.294, 4.261, 23.667], [4.851, 4.266, 23.71], [2.17, 2.238, 19.421], [4.851, 7.76, 23.712], [4.53, 2.514, 21.896], [4.674, 3.307, 17.605], [8.494, 0.892, 20.021], [0.639, 3.766, 19.142], [2.546, 5.634, 17.94], [3.34, 0.719, 20.063], [5.999, 2.513, 23.29], [9.773, 9.512, 21.904], [7.52, 5.91, 19.343], [3.197, 8.051, 20.077], [4.336, 1.72, 16.438], [4.852, 0.765, 23.712], [7.245, 6.021, 21.712], [5.998, 9.512, 23.293], [9.859, 9.306, 18.786], [5.87, 0.151, 19.627], [8.173, 1.553, 16.05], [0.749, 6.013, 23.286], [9.382, 2.409, 18.983], [7.564, 9.652, 19.3], [0.629, 0.975, 19.568], [3.411, 7.762, 22.181], [5.994, 6.013, 23.293], [4.991, 8.92, 14.862], [7.797, 10.142, 17.305], [8.658, 7.764, 22.194], [10.044, 1.867, 17.106], [7.244, 9.514, 21.708], [9.224, 6.844, 15.529], [4.528, 6.014, 21.893], [10.106, 4.266, 23.714], [4.643, 6.301, 16.262], [2.047, 7.766, 23.659], [2.338, 4.99, 14.343], [9.774, 6.016, 21.9], [1.609, 5.474, 19.618], [1.2, 9.371, 19.82], [5.906, 8.429, 18.325], [3.414, 4.264, 22.178], [3.149, 4.133, 20.016], [2.199, 9.536, 18.22], [2.001, 2.515, 21.695], [3.58, 2.287, 14.799], [2.047, 4.26, 23.652], [4.282, 9.523, 19.08], [3.416, 0.763, 22.178], [8.662, 4.265, 22.193], [10.107, 0.764, 23.712], [9.777, 2.516, 21.9], [0.753, 9.51, 23.285], [4.422, 10.307, 17.207], [8.664, 0.764, 22.19], [2.047, 0.76, 23.649], [8.099, 3.079, 14.664], [6.054, 9.342, 16.38], [1.998, 6.019, 21.699], [10.105, 7.761, 23.717], [7.25, 2.518, 21.706], [6.207, 4.939, 14.649], [3.122, 7.471, 14.347], [8.812, 7.794, 11.72], [0.748, 10.494, 16.84], [4.784, 0.084, 13.165], [8.498, 4.233, 19.921], [8.906, 6.629, 17.85], [1.513, 3.951, 16.259], [5.67, 5.26, 19.64], [0.012, 8.096, 16.682], [0.285, 4.872, 12.988], [9.473, 0.188, 14.965], [3.72, 3.955, 13.157], [2.434, 1.81, 17.473], [6.052, 2.562, 19.657], [6.194, 0.95, 15.695], [0.58, 7.283, 19.351]]}, "structure_after_r2SCAN": {"cell_angstrom": [10.5, 10.5, 29.0], "elements": "O O O O Si O O Si Si Si O O Si O O O O Si Si O O O O O Si Si O Si O O O O O Si Si Si O Si Si Si Si O O O O O O Si O O O O O O O O O O Si Si Si O O Si O O Si O O O Si O O O O O Hf O O Hf O O O O Hf O O O O O O O Hf O Hf O Hf O O Hf O O Hf Hf Hf Hf O Hf Hf O O Hf O O Hf O O O O O O Hf Hf O Hf O O O O O Hf Hf Hf O O Hf O Hf O O Hf O O O O Sr Sr Eu Sr O O Sr O O Sr O Eu O Sr O O", "tags": "10110100000110001001000101100101011111111000110110010101111011101001000121111222212212211111221112221112111221121212212121112112121222221221122211111111111111111", "positions_angstrom": [[3.898, 6.093, 12.372], [8.428, 9.501, 7.43], [1.406, 2.339, 9.464], [5.289, 2.105, 12.253], [6.46, 1.243, 5.953], [9.701, 7.876, 13.88], [7.334, 5.438, 5.67], [0.918, 10.482, 6.468], [5.293, 10.36, 8.198], [8.407, 6.592, 6.129], [3.147, 2.494, 6.036], [2.372, 6.809, 10.277], [5.966, 8.908, 10.588], [2.041, 4.934, 6.007], [6.105, 4.55, 7.92], [6.341, 0.931, 7.546], [5.353, 10.254, 9.82], [0.314, 2.493, 8.28], [7.405, 8.448, 8.125], [1.67, 9.735, 10.126], [0.814, 1.424, 7.19], [8.409, 8.034, 5.298], [5.873, 8.886, 7.737], [4.566, 5.259, 10.051], [0.693, 5.272, 6.874], [6.074, 5.789, 15.67], [6.532, 5.103, 17.098], [3.574, 0.929, 6.082], [9.287, 2.164, 8.673], [5.555, 2.925, 9.821], [3.861, 0.274, 7.557], [2.805, 9.019, 12.445], [2.281, 0.068, 5.569], [0.392, 9.437, 9.21], [10.331, 9.404, 13.942], [3.88, 6.521, 10.83], [7.619, 1.552, 10.715], [0.88, 6.553, 9.683], [9.118, 1.415, 10.132], [9.894, 7.433, 17.947], [1.704, 9.886, 11.744], [7.872, 6.982, 7.621], [10.147, 10.115, 5.519], [5.003, 0.852, 5.283], [6.532, 9.143, 12.036], [10.464, 5.734, 10.71], [0.218, 3.897, 7.539], [6.386, 2.554, 11.194], [2.018, 0.993, 11.862], [9.927, 5.966, 6.103], [1.153, 6.205, 8.102], [4.83, 7.779, 10.446], [7.592, 0.254, 5.293], [0.154, 9.653, 12.344], [3.555, 4.084, 8.047], [8.382, 5.474, 13.534], [1.232, 9.482, 14.744], [7.134, 3.808, 12.012], [1.307, 2.233, 11.082], [6.264, 4.364, 6.288], [7.441, 4.139, 13.595], [9.671, 10.41, 9.75], [10.424, 7.936, 9.599], [4.898, 4.13, 8.961], [10.148, 2.092, 11.257], [6.743, 2.852, 5.839], [3.355, 4.049, 6.421], [1.966, 3.506, 11.759], [0.94, 9.397, 7.671], [4.732, 4.597, 5.733], [8.635, 9.6, 5.82], [7.342, 8.424, 9.739], [4.39, 9.172, 21.62], [8.022, 7.42, 19.794], [7.025, 7.098, 15.488], [7.597, 2.17, 17.598], [4.432, 4.927, 17.754], [7.158, 0.426, 23.38], [1.861, 9.17, 21.414], [0.618, 2.173, 23.002], [7.158, 7.428, 23.392], [10.117, 5.004, 15.403], [7.158, 3.921, 23.386], [4.715, 3.926, 23.428], [2.025, 1.908, 19.186], [4.715, 7.42, 23.431], [4.394, 2.175, 21.615], [4.571, 3.03, 17.345], [8.377, 0.562, 19.758], [0.507, 3.44, 18.906], [2.427, 5.302, 17.694], [3.214, 0.401, 19.803], [5.863, 2.173, 23.009], [9.637, 9.172, 21.623], [7.382, 5.596, 19.073], [3.076, 7.709, 19.821], [4.215, 1.441, 16.226], [4.716, 0.425, 23.431], [7.11, 5.681, 21.431], [5.862, 9.172, 23.012], [9.748, 8.964, 18.556], [5.757, -0.176, 19.397], [8.039, 1.305, 15.814], [0.613, 5.673, 23.005], [9.235, 2.111, 18.739], [7.446, 9.335, 19.048], [0.507, 0.632, 19.265], [3.275, 7.423, 21.9], [5.858, 5.674, 23.012], [4.859, 8.691, 14.688], [7.702, 9.865, 17.079], [8.522, 7.424, 21.913], [9.892, 1.652, 16.86], [7.108, 9.174, 21.427], [9.098, 6.562, 15.331], [4.392, 5.675, 21.612], [9.971, 3.927, 23.433], [4.517, 6.056, 16.027], [1.912, 7.426, 23.378], [2.244, 4.835, 14.255], [9.638, 5.676, 21.619], [1.492, 5.131, 19.356], [1.096, 9.01, 19.556], [5.797, 8.124, 18.084], [3.278, 3.924, 21.897], [3.014, 3.793, 19.763], [2.117, 9.19, 17.984], [1.865, 2.175, 21.414], [3.474, 2.055, 14.616], [1.912, 3.92, 23.371], [4.181, 9.198, 18.839], [3.28, 0.423, 21.897], [8.526, 3.925, 21.912], [9.972, 0.424, 23.431], [9.641, 2.177, 21.619], [0.617, 9.17, 23.004], [4.34, 10.049, 17.022], [8.529, 0.424, 21.909], [1.912, 0.421, 23.368], [7.967, 2.844, 14.458], [5.951, 9.088, 16.159], [1.862, 5.679, 21.418], [9.969, 7.421, 23.436], [7.114, 2.179, 21.425], [6.078, 4.706, 14.407], [2.914, 7.334, 14.29], [8.729, 7.516, 11.589], [0.591, 10.238, 16.676], [4.684, -0.045, 13.062], [8.36, 3.918, 19.655], [8.766, 6.328, 17.602], [1.366, 3.615, 16.03], [5.532, 4.968, 19.36], [-0.081, 7.77, 16.455], [0.229, 4.707, 12.866], [9.324, -0.059, 14.742], [3.756, 3.893, 13.07], [2.328, 1.508, 17.254], [5.89, 2.238, 19.387], [6.075, 0.687, 15.476], [0.471, 6.934, 19.102]]}, "run_times": ["melt and quench of 2 cells with the learned potential PET-MAD, 64 runs (161 atoms): 1,931 to 5,747 s each on 4 vCPUs (AMD EPYC, Intel Xeon).", "r²SCAN relaxation in VASP, 128 runs (161 atoms): 1,063 to 5,224 s each on 16 vCPUs (AMD EPYC, Intel Xeon).", "HSE06 single point in VASP, 4 runs (161 atoms): 1,303 to 2,457 s each on 16 vCPUs (AMD EPYC, Intel Xeon)."]}